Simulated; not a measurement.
{"material": "amorphous SiO₂/largely crystalline HfO₂ with an oxide layer of 50% La and 50% U", "family": "dipole layers between amorphous silica and largely crystalline hafnia", "design": {"dopant": "U", "codopant": "La", "share": 50}, "added_cations_1e14_per_cm2": {"La": 3.63, "U": 3.63}, "method": "Learned potentials made this structure. NEP89 quenched the two films, and PET-MAD relaxed them, and then, with every mass set to 25 u, melted the middle of the stack at 5000 K, held it at 3200 K for 4.5 ps, cooled it to 1400 K in 9 ps and then to 100 K, and relaxed it. r²SCAN at 500 eV (PAW, Γ point, dipole correction) then relaxed it for up to 12 steps, towards 0.12 eV/Å. Atoms tagged 0 stayed where the potentials put them, and those tagged 2 moved as one body. The undoped stacks' and crystalline oxides' values were calculated beforehand in the DFT code, with the same PAW files. A threshold shift is the vacuum step of a blank, which is the same stack with a layer of HfO₂, less this stack's.", "check_against_measurements": "This method missed its check: for six elements, differences between mean shifts were 0.32 V off, where 0.25 was allowed and predicting no change gives 0.44. That supports a large change's direction, and not its size. The other quantities are unchecked. No measured shift was compared for U.", "limits": "There is no silicon channel, gate metal or fixed charge, and the layer was put at the interface by hand. The potentials have no explicit long-range electrostatics. PET-MAD's energies favour large dipoles more than r²SCAN's do, so it probably exaggerates differences between layers. The slab's free faces can set its gap. The melt's height is fixed by an assumed volume for each oxide, which the added thickness mostly repeats.", "note": "This is one small glass. Its step scatters from glass to glass by 0.6 to 1.2 V, depending on the layer, so only the mean of many is a prediction. A state's shares are as the DFT code divides it among the atoms, and another division would give other shares.", "zero_of_the_shifts": "The blank only adds HfO₂ to HfO₂, which should shift nothing, yet its vacuum step lies 0.26 ± 0.05 V from that of the stack with no layer, for an unknown cause. So the zero of these shifts is unsure by about that much, and those from the blank were mostly more negative than the measured ones.", "threshold_shift_of_all_cells_V": {"mean": -0.339, "standard_error": 0.064, "cells": 125, "mean_from_the_stack_with_no_layer": -0.081}, "r2SCAN": {"vacuum_step_hafnia_less_silica_eV": -2.482, "slab_gap_eV": 1.485, "highest_filled_state_shares": {"O": 0.92, "Si": 0.01, "Hf": 0.05, "U": 0.01, "La": 0.01}, "lowest_empty_state_shares": {"O": 0.1, "Si": 0.0, "Hf": 0.0, "U": 0.89, "La": 0.0}, "threshold_shift_V": 0.807, "largest_force_left_eV_per_angstrom": 0.321, "dopants": {"La": {"effective_coordination_number": 6.29, "oxygen_bond_angstrom": 2.465, "share_of_its_oxygens_on_Si": 0.31, "share_of_its_oxygens_on_Hf": 0.62}, "U": {"effective_coordination_number": 4.41, "oxygen_bond_angstrom": 2.011, "share_of_its_oxygens_on_Si": 0.17, "share_of_its_oxygens_on_Hf": 0.5}}, "Si_O_Si_bridges": 40, "oxygens_on_one_Si": 16, "O_O_bonds": 0}, "structure_from_the_learned_potentials": {"cell_angstrom": [10.5, 10.5, 30.0], "elements": "O O O Si O O O Si Si Si O O O O Si O O O O O O O O O O Si Si O O O Si Si O Si O O Si O O O Si Si Si O Si O O Si O O O O O O O O Si O Si O O Si Si O Si O Si Si O Si O O O Hf O O Hf O O Hf O O O Hf O O Hf Hf Hf O O Hf Hf O O O Hf Hf O O O O O O O Hf O Hf Hf Hf O O O O O O O Hf O O Hf O O Hf O Hf O O O Hf Hf O Hf O O O O O O O O Hf Hf O O O U O O La U O U U O O O O O O O O O O O La La O La O", "tags": "10011101101011011000001010011010111000100000101001110010001011000011011122122111111212222111221121222212211112121222111122112111111121211222212111111111111111111111111111", "positions_angstrom": [[2.084, 1.753, 12.664], [8.244, 7.063, 5.173], [1.873, 1.411, 6.992], [4.287, 8.856, 12.793], [3.584, 5.166, 12.895], [1.759, 3.429, 9.198], [1.326, 9.439, 7.261], [7.221, 5.872, 11.011], [0.188, 2.943, 9.425], [7.905, 9.722, 8.468], [9.24, 7.798, 13.841], [9.821, 8.393, 6.451], [4.221, 4.907, 18.073], [4.807, 8.74, 14.358], [4.308, 3.884, 6.381], [3.223, 7.706, 12.401], [3.854, 4.078, 10.506], [9.495, 9.501, 8.798], [7.973, 9.884, 5.258], [5.726, 4.216, 5.658], [7.394, 2.097, 5.525], [3.8, 10.243, 7.486], [7.796, 9.613, 12.481], [7.485, 3.846, 7.574], [7.318, 5.661, 9.399], [7.238, 3.66, 5.962], [0.405, 1.994, 6.741], [2.268, 9.945, 9.585], [5.711, 5.6, 11.503], [1.698, 5.361, 7.728], [7.023, 8.87, 11.294], [2.68, 9.256, 8.109], [2.285, 6.452, 10.24], [1.882, 7.361, 11.553], [8.874, 10.131, 14.881], [7.784, 0.582, 7.588], [1.443, 4.853, 6.198], [3.001, 4.612, 5.687], [2.705, 1.05, 15.2], [8.394, 4.509, 5.183], [8.338, 4.94, 8.432], [3.43, 1.327, 7.382], [1.965, 6.646, 8.667], [0.536, 7.417, 8.724], [8.948, 7.013, 15.288], [4.382, 4.26, 7.985], [9.576, 4.205, 9.408], [0.031, 8.687, 7.854], [7.431, 8.528, 7.43], [0.962, 8.626, 11.362], [7.102, 9.672, 9.864], [7.675, 7.409, 11.163], [0.649, 3.451, 6.105], [0.347, 5.81, 5.394], [8.181, 4.915, 11.835], [4.195, 2.248, 6.294], [9.213, 5.822, 5.709], [9.158, 5.789, 7.336], [4.61, 4.482, 11.862], [9.852, 1.128, 5.861], [5.495, 8.686, 11.742], [4.743, 8.698, 15.996], [8.248, 0.815, 6.034], [3.086, 7.684, 8.049], [8.273, 8.459, 6.014], [10.147, 2.132, 8.137], [2.284, 5.663, 13.693], [3.411, 3.459, 9.13], [3.798, 1.894, 8.854], [9.1, 9.424, 13.426], [1.216, 9.242, 14.297], [1.192, 6.231, 12.572], [9.26, 1.069, 22.551], [5.337, 9.905, 23.252], [9.325, 7.973, 18.626], [4.063, 2.763, 24.45], [5.536, 6.226, 22.939], [1.369, 2.403, 21.338], [3.478, 2.537, 17.346], [2.299, 4.089, 20.83], [3.978, 3.667, 15.14], [6.819, 7.949, 18.918], [1.5, 7.454, 18.943], [2.956, 7.788, 24.196], [9.052, 2.811, 14.505], [1.168, 4.439, 22.756], [5.43, 2.693, 22.909], [7.89, 1.026, 24.088], [0.499, 6.435, 22.739], [1.495, 4.352, 14.286], [4.84, 7.11, 16.478], [10.468, 6.319, 18.48], [2.716, 4.442, 24.059], [3.517, 9.743, 24.644], [9.066, 3.9, 22.218], [9.152, 2.268, 19.918], [0.098, 2.637, 23.016], [2.667, 0.846, 20.501], [6.136, 8.174, 23.741], [6.985, 6.013, 24.437], [3.922, 4.346, 22.414], [6.451, 4.411, 22.532], [9.132, 9.843, 20.723], [8.85, 9.547, 24.05], [1.262, 8.383, 23.286], [2.541, 0.7, 17.213], [3.268, 9.203, 16.517], [8.31, 4.149, 20.241], [2.614, 8.042, 20.481], [8.111, 7.647, 23.611], [1.126, 2.655, 16.638], [9.259, 2.696, 24.569], [1.436, 1.236, 18.927], [1.585, 2.772, 24.622], [1.687, 6.197, 24.5], [1.24, 0.78, 23.081], [1.402, 9.675, 20.95], [0.019, 2.641, 18.372], [6.612, 5.171, 19.533], [3.668, 2.718, 20.292], [10.348, 9.876, 22.488], [3.99, 7.816, 22.538], [9.612, 7.886, 22.149], [1.313, 0.128, 11.302], [6.274, 0.083, 24.827], [7.73, 0.862, 20.671], [6.541, 9.495, 21.087], [6.722, 4.788, 16.893], [7.242, 6.929, 21.893], [8.343, 7.954, 20.368], [1.483, 8.33, 15.853], [5.753, 9.5, 16.97], [8.022, 4.339, 23.935], [3.912, 9.689, 20.783], [6.553, 0.964, 22.523], [2.008, 6.279, 21.326], [9.371, 6.01, 20.293], [6.784, 2.778, 24.418], [9.415, 6.072, 23.947], [3.94, 0.966, 22.574], [4.141, 6.054, 24.458], [5.369, 9.468, 19.355], [2.816, 1.162, 24.22], [9.138, 4.325, 18.212], [0.258, 1.879, 10.655], [3.944, 0.427, 18.734], [3.843, 1.689, 13.581], [3.544, 10.258, 12.46], [0.843, 10.102, 16.784], [5.352, 2.658, 18.569], [5.686, 6.283, 18.115], [10.187, 10.425, 12.65], [2.696, 4.262, 16.32], [8.043, 3.482, 16.1], [0.983, 4.302, 19.387], [8.859, 5.385, 14.999], [5.356, 1.209, 14.412], [6.745, 2.711, 20.657], [6.833, 0.46, 18.956], [5.089, 3.08, 12.489], [9.223, 1.821, 17.044], [1.411, 5.315, 17.159], [10.282, 7.187, 16.286], [4.315, 7.608, 19.333], [2.511, 6.588, 14.992], [8.171, 9.679, 17.068], [0.313, 1.016, 14.826], [6.727, 2.211, 16.622], [9.899, 4.439, 12.988], [7.711, 7.612, 16.097]]}, "structure_after_r2SCAN": {"cell_angstrom": [10.5, 10.5, 30.0], "elements": "O O O Si O O O Si Si Si O O O O Si O O O O O O O O O O Si Si O O O Si Si O Si O O Si O O O Si Si Si O Si O O Si O O O O O O O O Si O Si O O Si Si O Si O Si Si O Si O O O Hf O O Hf O O Hf O O O Hf O O Hf Hf Hf O O Hf Hf O O O Hf Hf O O O O O O O Hf O Hf Hf Hf O O O O O O O Hf O O Hf O O Hf O Hf O O O Hf Hf O Hf O O O O O O O O Hf Hf O O O U O O La U O U U O O O O O O O O O O O La La O La O", "tags": "10011101101011011000001010011010111000100000101001110010001011000011011122122111111212222111221121222212211112121222111122112111111121211222212111111111111111111111111111", "positions_angstrom": [[2.144, 1.724, 12.659], [8.244, 7.063, 5.173], [1.873, 1.411, 6.992], [4.284, 8.776, 12.74], [3.64, 4.991, 12.879], [1.777, 3.422, 9.166], [1.326, 9.439, 7.261], [7.321, 5.866, 11.084], [0.187, 3.009, 9.387], [7.905, 9.722, 8.468], [9.347, 7.721, 13.797], [9.821, 8.393, 6.451], [4.471, 4.901, 17.953], [4.804, 8.722, 14.287], [4.308, 3.884, 6.381], [3.4, 7.502, 12.313], [3.901, 4.069, 10.484], [9.495, 9.501, 8.798], [7.973, 9.884, 5.258], [5.726, 4.216, 5.658], [7.394, 2.097, 5.525], [3.8, 10.243, 7.486], [7.894, 9.603, 12.488], [7.485, 3.846, 7.574], [7.356, 5.611, 9.474], [7.238, 3.66, 5.962], [0.405, 1.994, 6.741], [2.29, 9.905, 9.596], [5.821, 5.528, 11.589], [1.698, 5.361, 7.728], [7.053, 8.933, 11.299], [2.68, 9.256, 8.109], [2.314, 6.313, 10.201], [2.004, 7.152, 11.562], [9.061, 10.042, 14.853], [7.784, 0.582, 7.588], [1.443, 4.853, 6.198], [3.001, 4.612, 5.687], [2.983, 0.919, 15.114], [8.394, 4.509, 5.183], [8.338, 4.94, 8.432], [3.43, 1.327, 7.382], [1.965, 6.646, 8.667], [0.536, 7.417, 8.724], [9.146, 6.866, 15.202], [4.382, 4.26, 7.985], [9.601, 4.267, 9.368], [0.031, 8.687, 7.854], [7.431, 8.528, 7.43], [1.11, 8.437, 11.394], [7.13, 9.725, 9.875], [7.611, 7.443, 11.168], [0.649, 3.451, 6.105], [0.347, 5.81, 5.394], [8.375, 5.027, 11.929], [4.195, 2.248, 6.294], [9.213, 5.822, 5.709], [9.158, 5.789, 7.336], [4.701, 4.409, 11.826], [9.852, 1.128, 5.861], [5.513, 8.908, 11.728], [4.896, 8.616, 15.915], [8.248, 0.815, 6.034], [3.086, 7.684, 8.049], [8.273, 8.459, 6.014], [10.147, 2.132, 8.137], [2.334, 5.452, 13.692], [3.427, 3.46, 9.113], [3.798, 1.894, 8.854], [9.209, 9.336, 13.389], [1.469, 9.102, 14.232], [1.285, 6.043, 12.561], [9.579, 0.969, 22.418], [5.656, 9.805, 23.119], [9.614, 7.861, 18.538], [4.382, 2.663, 24.316], [5.855, 6.126, 22.806], [1.754, 2.311, 21.257], [3.816, 2.435, 17.228], [2.648, 3.994, 20.712], [4.162, 3.559, 15.006], [7.113, 7.865, 18.798], [1.805, 7.297, 18.777], [3.275, 7.688, 24.063], [9.287, 2.667, 14.276], [1.487, 4.339, 22.623], [5.749, 2.592, 22.776], [8.209, 0.926, 23.954], [0.818, 6.335, 22.606], [1.585, 4.126, 14.264], [5.056, 6.999, 16.267], [10.724, 6.182, 18.392], [3.035, 4.342, 23.926], [3.836, 9.643, 24.511], [9.378, 3.793, 22.09], [9.446, 2.19, 19.799], [0.417, 2.537, 22.883], [3.001, 0.746, 20.394], [6.455, 8.074, 23.608], [7.304, 5.913, 24.303], [4.242, 4.246, 22.28], [6.77, 4.311, 22.399], [9.458, 9.762, 20.585], [9.169, 9.447, 23.916], [1.581, 8.283, 23.153], [2.78, 0.616, 17.147], [3.454, 9.08, 16.528], [8.578, 4.091, 20.131], [2.926, 7.93, 20.304], [8.43, 7.547, 23.478], [1.468, 2.422, 16.598], [9.578, 2.596, 24.436], [1.709, 1.163, 18.867], [1.904, 2.672, 24.488], [2.006, 6.097, 24.367], [1.559, 0.68, 22.948], [1.734, 9.557, 20.807], [0.31, 2.596, 18.302], [6.88, 5.092, 19.366], [4.009, 2.635, 20.139], [10.667, 9.776, 22.354], [4.309, 7.716, 22.404], [9.925, 7.801, 22.02], [1.515, -0.128, 11.397], [6.593, -0.017, 24.694], [8.039, 0.771, 20.541], [6.889, 9.391, 20.937], [6.924, 4.651, 16.786], [7.552, 6.818, 21.763], [8.628, 7.881, 20.264], [1.677, 8.23, 15.814], [5.963, 9.377, 16.858], [8.341, 4.239, 23.801], [4.257, 9.577, 20.68], [6.872, 0.864, 22.389], [2.337, 6.192, 21.198], [9.668, 5.914, 20.218], [7.103, 2.678, 24.284], [9.734, 5.972, 23.814], [4.259, 0.866, 22.44], [4.46, 5.954, 24.325], [5.658, 9.381, 19.213], [3.135, 1.062, 24.087], [9.397, 4.277, 18.134], [0.162, 2.241, 10.81], [4.214, 0.335, 18.633], [3.965, 1.612, 13.448], [3.366, 10.086, 12.381], [1.04, 10.009, 16.72], [5.699, 2.599, 18.407], [6.004, 6.214, 17.886], [10.331, 10.287, 12.618], [2.896, 4.098, 16.244], [8.364, 3.418, 15.905], [1.244, 4.196, 19.341], [9.084, 5.235, 14.952], [5.508, 0.966, 14.076], [7.042, 2.61, 20.536], [7.143, 0.388, 18.812], [5.212, 2.976, 12.367], [9.51, 1.875, 16.878], [1.488, 5.038, 17.056], [10.475, 7.089, 16.191], [4.609, 7.547, 19.119], [2.621, 6.381, 14.981], [8.428, 9.508, 16.999], [0.529, 0.91, 14.78], [7.02, 2.149, 16.306], [10.17, 3.941, 12.475], [7.894, 7.387, 16.074]]}, "run_times": ["melt and quench of 2 cells with the learned potential PET-MAD, 64 runs (170 atoms): 2,102 to 7,234 s each on 4 vCPUs (AMD EPYC, Intel Xeon).", "r²SCAN relaxation, 128 runs (170 atoms): 391 to 4,549 s each on 16 vCPUs (AMD EPYC, Intel Xeon).", "HSE06 single point, 4 runs (170 atoms): 601 to 2,364 s each on 16 vCPUs (AMD EPYC, Intel Xeon)."]}